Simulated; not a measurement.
{"formula": "Nb6NiGa", "space_group": "Pm-3", "property": "relaxed structure and formation energy", "method": {"name": "r²SCAN", "program": "dft", "known_error": "On magnetic metals in our tests, it missed measured formation enthalpies by 0.08 eV per atom and volumes by 2% on average. Its competing phases and elements may have used any of our builds. Put on one zero, their energies agreed within 0.13 meV per atom in nine of ten, but about one magnetic run in fifty ended in another state."}, "notes": ["A learned potential took the relaxation's first steps, and DFT finished it. No distortion of lower symmetry was looked for, except any that an order of spins or orbitals brings, so the crystal may be unstable against one.", "The hull is built from a list of measured and predicted phases of these elements, in the same method. Most of those were relaxed by a learned potential and then loosely by DFT, which in a few left the potential's cell as it was.", "In our tests the cohesive energies of 22 transition metals missed by 0.4 eV per atom on average, and a compound carries its elements' errors in proportion.", "The states at the Fermi level are averaged over about 0.1 eV.", "The formation energy is relative to bcc Nb, ferromagnetic fcc Ni and α-Ga.", "Our list of phases has no other structure of this formula, so none was compared.", "r²SCAN can give a metal moments that are too large, or that the real one lacks, and can choose the wrong order."], "values": {"formation_energy_eV_per_atom": -0.141, "energy_above_hull_meV_per_atom": 63, "cohesive_energy_eV_per_atom": 5.9, "band_gap_eV": 0.0, "states_at_fermi_level_per_eV_per_atom": 0.95, "unenhanced_sommerfeld_coefficient_mJ_per_K2_per_mol_of_atoms": 2.23, "density_g_per_cm3": 8.5, "volume_Å3_per_atom": 16.75, "magnetic_order": "ferromagnetic", "kind_of_order_is_decided_in_this_method": true, "net_moment_μB_per_formula_unit": 1.85, "dimensions_of_bonding": 3, "is_polar": false, "nearest_neighbours_Å": {"Nb–Nb": 2.51, "Nb–Ni": 2.85, "Nb–Ga": 2.87}, "neighbours": {"Nb": "10 Nb (1 at 2.51, 1 at 2.61 and 8 at 3.13 Å), 2 Ni at 2.85 Å and 2 Ga at 2.87 Å", "Ni": "12 Nb at 2.85 Å [icosahedron]", "Ga": "12 Nb at 2.87 Å [icosahedron]"}, "lowest_mixture_of_other_formulas": [{"formula": "Nb2Ni", "space_group": "I4/mcm", "share_of_atoms": 0.375, "formation_energy_eV_per_atom": -0.169, "structure_is_by_analogy": true}, {"formula": "Nb3Ga2", "space_group": "P4/mbm", "share_of_atoms": 0.312, "formation_energy_eV_per_atom": -0.449, "structure_is_from": "the Materials Project"}, {"formula": "Nb", "share_of_atoms": 0.312}], "energy_above_that_mixture_meV_per_atom": 63}, "structure": {"cell": {"a": 5.117}, "sites": [["Nb", "6f", 0.245, 0, 0.5], ["Ni", "1a", 0, 0, 0], ["Ga", "1b", 0.5, 0.5, 0.5]], "relaxed_in": "r²SCAN", "before_relaxation": {"source": "a calculated one from the Alexandria database", "space_group": "Pm-3", "cell": {"a": 5.153}, "sites": [["Nb", "6f", 0.2453, 0, 0.5], ["Ni", "1a", 0, 0, 0], ["Ga", "1b", 0.5, 0.5, 0.5]]}}, "run_times": {"relaxation_and_ground_state": ["The learned potential PET-OMat, first guess at the structure, which DFT may not use (8 atoms): 10 s on 4 vCPUs (AMD EPYC).", "r²SCAN single point, 8 runs: from 6 s (8 atoms, 250 k-points, light settings) to 44 s (16 atoms, 5×5×5 k-mesh, spin-polarised, light settings) on 4 vCPUs (Intel Xeon), summing to 2.4 min.", "r²SCAN single point, 4 runs (spin-polarised): from 22 s (16 atoms, 128 k-points, light settings) to 4.5 min (32 atoms, 256 k-points) on 16 vCPUs (Intel Xeon), summing to 7.5 min.", "r²SCAN relaxation, 3 runs (spin-polarised): from 12 s (8 atoms, 250 k-points, 5 steps) to 2.4 min (32 atoms, 72 k-points, 5 steps) on 16 vCPUs (Intel Xeon), summing to 3.6 min.", "r²SCAN relaxation (8 atoms, 250 k-points, 5 steps): 19 s on 4 vCPUs (Intel Xeon).", "r²SCAN single point (16 atoms, 128 k-points, spin-polarised, light settings): 60 s on 16 vCPUs (Intel Xeon).", "r²SCAN single point with band energies (8 atoms, 1,024 k-points, bands at 100 k-points, spin-polarised): 27 s on 16 vCPUs (Intel Xeon).", "Together these used 3.5 vCPU-hours."]}}